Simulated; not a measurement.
{"formula": "Co2Ge", "space_group": "P4/nmm", "property": "electric field gradients and quadrupole couplings", "method": {"name": "r²SCAN", "program": "dft", "known_error": "In our tests on 74 crystals, none a known magnet or with a U, 83 quadrupole couplings lay typically 10% from the measured ones, but small ones can be far off, and in four salts with nearly degenerate d orbitals Fe's Mössbauer splittings were mostly 1.6 to 3 times too large."}, "notes": ["The gradients are for atoms at rest. Vzz is the tensor's principal value of largest size. A coupling is the size of eQVzz/h, for the isotope's tabulated quadrupole moment Q (Stone, IAEA, INDC(NDS)-0833, 2021). A site's number counts its element's sites in the structure's order.", "The gradients are those of the magnetic state, whose order, uneven filling of the orbitals or slight distortion can give a site a gradient or an asymmetry that the structure's symmetry forbids. Where it makes a site's atoms differ, the largest is given. An NQR line leaves out the hyperfine field of that order, which would split it.", "The remaining notes are on the crystal's structure and ground state.", "r²SCAN puts the magnetic metals Cr, Fe and Co too low in energy beside many of their compounds, so one that has been made can seem unstable, most of all where that element is among its competing phases.", "r²SCAN can give a metal moments that are too large, or that the real one lacks, and can choose the wrong order."], "caution": "Some of these results are doubtful; see the notes after them.", "structure": {"origin_choice": 2, "cell": {"a": 3.532, "c": 5.891}, "sites": [["Co", "2a", 0.75, 0.25, 0], ["Co", "2c", 0.25, 0.25, 0.3208], ["Ge", "2c", 0.25, 0.25, 0.7197]], "relaxed_in": "r²SCAN", "starting_structure": "a calculated one from the Alexandria database"}, "values": {"sites": {"Co1": {"Vzz_1e21_V_per_m2": 4.41, "asymmetry": 0.0, "Vzz_axis": "along c", "isotope": "59Co", "quadrupole_coupling_size_MHz": 44.8, "highest_NQR_line_MHz": 9.6}, "Co2": {"Vzz_1e21_V_per_m2": -0.19, "asymmetry": 0.0, "Vzz_axis": "along c (towards a neighbouring Ge)", "isotope": "59Co", "quadrupole_coupling_size_MHz": 1.88, "highest_NQR_line_MHz": 0.403}, "Ge": {"Vzz_1e21_V_per_m2": -4.28, "asymmetry": 0.0, "isotope": "73Ge", "quadrupole_coupling_size_MHz": 20.3, "highest_NQR_line_MHz": 3.38}}}, "ground_state": {"method": "r²SCAN", "program": "dft", "energy_above_hull_meV_per_atom": 145, "magnetic_order": "ferromagnetic"}, "notes_on_the_results": {"notes": ["By Löwdin's projections, Co1's d orbitals hold 7.88 electrons, and dxy + dx²−y² − (dxz + dyz)/2 − dz² is +0.12, with z along the axis of Vzz; Co2's d orbitals hold 7.86 electrons, and dxy + dx²−y² − (dxz + dyz)/2 − dz² is +0.11, with z along the axis of Vzz. These counts move charge from anions to cations, so they compare only between sites with like neighbours, and to about 0.03 electron. A positive imbalance makes Vzz more positive, but uneven p orbitals, which aren't counted, often outweigh it.", "At Ge, a coarser mesh of k-points may change the gradient by up to a quarter, or by 0.04 × 10²¹ V/m² where it is small.", "The remaining notes are on the crystal's structure and ground state.", "Another structure of this formula, one from the Materials Project in space group Pnma, lies 63 meV per atom below the crystal."]}, "run_times": {"this_property": ["r²SCAN single point with electric field gradients, 2 runs (6 atoms, spin-polarised): 35 s (2,592 k-points) and 45 s (5,202 k-points) on 16 vCPUs (AMD EPYC).", "r²SCAN single point (6 atoms, 1,200 k-points, spin-polarised): 76 s on 4 vCPUs (AMD EPYC).", "Together these used 26 vCPU-minutes."]}}